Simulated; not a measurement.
{"formula": "Cu3GaAl2Se6", "space_group": "C2", "property": "Pockels effect", "method": {"name": "r²SCAN perturbation theory for χ⁽²⁾, the Raman tensors, the Born charges and the vibrations at Γ, in a clamped cell at 0 K and at low optical frequency", "program": "The DFT code, with our own scripts for combining those by Veithen, Gonze and Ghosez's formula", "known_error": "In our tests on three crystals whose gaps in r²SCAN are under 1.5 eV, CdSe's r was 0.9 times the measured one, GaAs's 1.4 times, and CuCl's had the wrong sign."}, "notes": ["r is in Voigt's notation, with x along a, y along b and z normal to both. Symmetry gives the entries that aren't listed, and all change sign in the inverted crystal.", "Each largest value is over all polarisations of the light and directions of the field. The field's sense, which isn't given, is the one that makes r positive, and its parts' signs follow that.", "A field E changes the refractive index n by −n³rE/2.", "Copper's filled 3d levels lie too high in r²SCAN, which often makes the gap far too narrow, so the electrons' response may be several times too large.", "The electrons' and the ions' parts are given for the six largest entries only.", "The remaining notes are on the crystal's structure and ground state.", "r²SCAN puts Cu's and Ag's filled d levels too high, so such a compound's gap is typically 0.6 to 1.1 eV too narrow, and can close."], "structure": {"cell": {"a": 7.919, "b": 11.061, "c": 12.521, "beta": 108.43}, "sites": [["Cu", "2a", 0, 0, 0], ["Cu", "2b", 0, 0.2517, 0.5], ["Cu", "4c", 0.1665, 0.5008, 0.3336], ["Cu", "4c", 0.1666, 0.75, 0.8328], ["Ga", "4c", 0.1668, 0.2505, 0.8337], ["Al", "2a", 0, 0.5005, 0], ["Al", "2b", 0, 0.7507, 0.5], ["Al", "4c", 0.1669, 1.0006, 0.3334], ["Se", "4c", 0.0822, 0.6245, 0.1665], ["Se", "4c", 0.0814, 0.8758, 0.6656], ["Se", "4c", 0.0834, 0.3765, 0.6662], ["Se", "4c", 0.0845, 0.1244, 0.1669], ["Se", "4c", 0.25, 0.3762, 0.0013], ["Se", "4c", 0.2495, 0.626, 0.5011]], "relaxed_in": "r²SCAN", "starting_structure": "a guess, made by putting other elements into another crystal's structure, and relaxing or resizing it with learned potentials"}, "values": {"largest_r_pm_per_V": 2.1, "largest_n3r_pm_per_V": 45.1, "largest_n3r_over_the_permittivity_along_the_field_pm_per_V": 4.63, "of_the_largest_r": {"light_polarised": "at θ = 88° from z and φ = 37° from x", "field": "at θ = 88° from z and φ = 33° from x", "electrons_part_pm_per_V": 1.43, "ions_part_pm_per_V": 0.68, "clamped_permittivity_along_the_field": 9.75, "vibrations_that_give_most": [{"frequency_cm-1": 192, "part_pm_per_V": 0.18, "kinetic_energy": "66% on Se and 32% on Cu"}, {"frequency_cm-1": 190, "part_pm_per_V": 0.18, "kinetic_energy": "65% on Se and 34% on Cu"}, {"frequency_cm-1": 159, "part_pm_per_V": 0.14, "kinetic_energy": "55% on Cu and 35% on Se"}]}, "r_pm_per_V": {"r61": 1.83, "r43": -1.73, "r12": 1.72, "r32": -1.59, "r52": 0.18, "r63": 0.17, "r41": 0.17, "r22": 0.12}, "electrons_parts_pm_per_V": {"r61": 1.21, "r43": -1.11, "r12": 1.2, "r32": -1.11, "r52": 0.24, "r63": 0.24}, "ions_parts_pm_per_V": {"r61": 0.62, "r43": -0.63, "r12": 0.52, "r32": -0.48, "r52": -0.06, "r63": -0.06}, "refractive_indices_for_light_polarised": {"at θ = 1° from z and φ = 180° from x": 2.772, "along b": 2.773, "at θ = 89° from z and φ = 0° from x": 2.779}}, "ground_state": {"method": "r²SCAN", "program": "dft", "energy_above_hull_meV_per_atom": 1, "magnetic_order": "none"}, "notes_on_the_results": {"notes": ["The electrons' response keeps r²SCAN's own gap, which is about 1.1 eV on its k-mesh, though a mesh can miss the band edges. The cell is clamped, as above its acoustic resonances, so the part that a piezoelectric strain adds is left out.", "The product n³r is largest for about the same light and field as r.", "The ratio of n³r to the clamped permittivity along the field is largest for about the same light and field as r."]}, "run_times": {"this_property": ["r²SCAN DFPT Raman tensors and χ⁽²⁾ with their ground state (24 atoms, 32 k-points, 196-point k-mesh for the density and further k-points of its own for the field's response): 82 min on 16 vCPUs (Intel Xeon).", "r²SCAN DFPT Γ-point phonons, permittivity and Born charges with their ground state (24 atoms, 45 k-points, 192-point k-mesh for the density and further k-points of its own for the field's response): 12 min on 16 vCPUs (AMD EPYC).", "Together these used 25 vCPU-hours."]}}